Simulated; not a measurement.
{"film": "amorphous Al₂SiO₅", "guest": "Pt", "method": "Plane-wave PAW DFT in our DFT code, at Γ, in fixed periodic cells with one added atom of the guest. Many starts were proposed by a learned potential, and r²SCAN found every structure here, with a cutoff of 330 eV, coarse grids and a held total spin. Energies are single points at those structures, with a free spin and the program's search for lower electronic states, in r²SCAN, r²SCAN+rVV10 and PBEsol at 570 eV, and in HSE06 and DD-PBE0 at 510 eV. (The cutoffs are smooth, and the program's warnings quote their upper ends, 10% higher.) Another method may prefer another site, spin or path than r²SCAN's. DD-PBE0 is PBE0 with 1/ε∞ of exact exchange, here 0.39. A full shell with a wide gap was tested for a magnetic state only in r²SCAN. There is no spin–orbit coupling, and no thermal or zero-point term. A cell's highest filled and lowest empty Kohn–Sham levels are given where they lie at the guest, shifted for its images, which can put them outside the gap.", "cells": "The film is modelled by 6 periodic cells, with no surface, which were chosen from 8 for a low energy, a wide gap and few dangling bonds. First the learned potential PET-MAD-S 1.6 quenched them from the melt at a median rate of about 70 K/ps, with springs to keep hot anions from pairing. r²SCAN, in an earlier build of our DFT code, then aged each by keeping whichever of over 100 local disturbances lowered it, and r²SCAN+rVV10 relaxed it to zero stress. This record uses 2 of them.", "check_against_measurements": "We found no measured energy of solution or charge level to check these against. Ten ions' bonds in silica, two silicate glasses and As₂Se₃ were a mean of 3.7% from those in X-ray absorption, and mostly too long, which missed our mark of 3%. The measured ions have compensating charges nearby, which these lack, and six are in a glass of another composition.", "known_errors": "Cells scatter by a median 0.14 eV, and in 10 trials another seed's first search moved the stablest energy by a mean of 0.15 eV (each about 6% of a typical one), and at worst by 0.65 eV. In cells four times as large, 9 energies at charge +1 moved by a mean of 0.02 eV (about 1%), 16 at +2 by 0.10 eV (2%), and 10 at higher charges by 0.25 eV (5%), and at worst by 0.53 eV. About a tenth of charged sites have a potential that is centred away from the guest, and can be further off. VASP's r²SCAN, at the same structures, differed from 21 energies of solution by a mean of 0.04 eV (1.5%). A search twice as hard found a site over 0.1 eV lower for 16 of 81 charges, and ended that much higher for 3. Real films have rarer and deeper sites, and other defects, than a few small cells do, and their density may differ.", "film_alone": {"atoms_in_a_cell": {"Al": 28, "O": 70, "Si": 14}, "density_g_per_cm3": 2.85, "r²SCAN_permittivity_at_Γ_as_a_median_of_three_cells": {"static": 6.53, "optical": 2.55}, "gap_at_Γ_eV": {"r²SCAN": 4.64, "r²SCAN+rVV10": 4.55, "PBEsol": 3.92, "HSE06": 5.75, "DD-PBE0": 7.94}}, "definitions": "An energy of solution is that of moving one atom from its own crystal (fcc Pt, relaxed in each semilocal method on a dense mesh), or from the vacuum, to the lowest site found in a cell. Any electrons go to or from the middle of that method's gap. A real contact sets another Fermi level, and each eV higher adds the charge × 1 eV, so a negative energy needn't mean that the metal dissolves. A charge is the whole cell's, and needn't be the guest's oxidation state. Its images are corrected by Kumagai and Oba's scheme. Charges from −1 to +3 were tried. A learned potential relaxed over 100 starts in a cell, in its voids and its bonds, and at each charge r²SCAN relaxed the lowest few and some others. In cell 1 r²SCAN also started from low sites found there for W, Mo and Ga. In cell 2 r²SCAN also started from low sites found there for Mg, Ga and Ni. The guest replaces no atom, so a slow reaction with the film could end lower. A charge has values only if r²SCAN leaves no loose electron, hole or spin in the film in at least half of the cells, though the film's own bonds may take up or give a pair of electrons. A level under 0 or over the gap lies in a band. Two of the film's atoms count as bonded up to 0.33 Å over their covalent radii's sum, unless both are Si, Ge, B or P and they share two or more N, O or C neighbours. A bond is listed as broken or made only if their distance also changes by over 0.5 Å, and a metal's contacts with metals, Si or Ge aren't listed.", "stablest_charge_at_mid-gap": {"r²SCAN": "0", "r²SCAN+rVV10": "0", "PBEsol": "0", "HSE06": "0", "DD-PBE0": "0"}, "its_mean_energy_of_solution_eV": {"from_its_crystal": {"r²SCAN": 2.28, "r²SCAN+rVV10": 2.25, "PBEsol": 2.36}, "from_the_free_atom": {"r²SCAN": -3.39, "r²SCAN+rVV10": -3.86, "PBEsol": -4.06, "HSE06": -2.67, "DD-PBE0": -2.49}}, "references'_moments_μB": {"the_free_atom": 2.0}, "mean_charge_levels_over_the_valence_edge_eV": {"r²SCAN": {"+3/+2": -0.34, "+2/0": 1.36, "0/−1": 3.67}, "r²SCAN+rVV10": {"+3/+2": -0.33, "+2/0": 1.37, "0/−1": 3.66}, "PBEsol": {"+3/+2": -0.53, "+2/0": 1.15, "0/−1": 3.47}, "HSE06": {"+3/+2": 0.33, "+2/0": 2.24, "0/−1": 4.71}, "DD-PBE0": {"+3/+2": 1.48, "+2/+1": 3.5, "+1/0": 3.62, "0/−1": 6.06}}, "methods_agree_on": {"the_stablest_charge": true, "the_sign_from_its_crystal": true, "the_sign_from_the_free_atom": true}, "by_charge": {"−1": {"mean_from_its_crystal_eV": {"r²SCAN": 3.62, "r²SCAN+rVV10": 3.64, "PBEsol": 3.86}, "mean_from_the_free_atom_eV": {"r²SCAN": -2.04, "r²SCAN+rVV10": -2.47, "PBEsol": -2.55, "HSE06": -0.83, "DD-PBE0": -0.39}, "r²SCAN_lowest_sites": {"cell 1": {"from_its_crystal_eV": 3.75, "charge_correction_in_that_eV": 0.15, "film's_bonds_changed": {"broken": {"Al–O": 6}, "made": {"Al–O": 4}}, "neighbours_Å": "O 2.21, Al 2.36, Al 2.41, O 2.42, O 2.56, Al 2.57", "guest's_Bader_charge_e": -1.02, "cell's_moment_μB": 1.0, "guest's_Hirshfeld_moment_μB": 0.55, "highest_filled_level": {"over_the_film's_valence_edge_eV": 1.15, "share_on_the_guest": 0.41}, "lowest_empty_level": {"over_the_film's_valence_edge_eV": 2.55, "share_on_the_guest": 0.53}, "atoms_within_3.6_Å_of_the_guest_xyz": "O -2.04 0.74 0.43; Al 1.37 1.69 0.91; Al 0.75 -1.45 1.77; O -1.63 -1.13 -1.39; O -0.86 1.42 -1.95; Al 0.77 0.77 -2.34; Al -2.30 0.46 -1.31; O 2.34 -1.16 0.86; O -0.49 2.02 2.24; Si -1.96 1.52 1.87; Al 2.86 -1.21 -0.82; O 0.45 -3.11 0.96; O 2.45 -0.05 -2.20; O 2.95 1.49 -0.08; O -0.91 -1.95 2.56; O 1.89 1.54 2.63; Si -1.42 -2.61 -2.01"}, "cell 2": {"from_its_crystal_eV": 3.5, "charge_correction_in_that_eV": 0.27, "film's_bonds_changed": {"broken": {"Al–O": 1}}, "neighbours_Å": "O 2.19, Al 2.46, Al 2.60, Al 2.65, Al 3.11", "guest's_Bader_charge_e": -0.88, "cell's_moment_μB": 1.0, "guest's_Hirshfeld_moment_μB": 0.61, "highest_filled_level": {"over_the_film's_valence_edge_eV": 2.49, "share_on_the_guest": 0.47}, "lowest_empty_level": {"over_the_film's_valence_edge_eV": 4.02, "share_on_the_guest": 0.55}, "atoms_within_3.6_Å_of_the_guest_xyz": "O -1.43 -1.65 0.01; Al -2.42 -0.20 0.38; Al -0.07 1.52 2.11; Al -0.14 2.56 -0.68; O 1.64 1.07 2.16; O 1.60 2.56 -0.47; Al 1.31 -2.31 1.61; O -0.64 2.92 1.06; O -2.76 1.51 0.50; O 2.73 -1.22 1.20; O 0.33 0.10 -3.25; O 0.83 -3.18 0.24; O 0.92 -2.24 -2.26; O -0.73 2.34 -2.31; O -1.45 0.67 2.98; O 0.04 -2.18 2.70; O 2.73 -0.45 -2.15; Si 1.52 -1.00 -3.05; Si -0.99 1.06 -3.25"}}}, "0": {"mean_from_its_crystal_eV": {"r²SCAN": 2.28, "r²SCAN+rVV10": 2.25, "PBEsol": 2.36}, "mean_from_the_free_atom_eV": {"r²SCAN": -3.39, "r²SCAN+rVV10": -3.86, "PBEsol": -4.06, "HSE06": -2.67, "DD-PBE0": -2.49}, "r²SCAN_lowest_sites": {"cell 1": {"from_its_crystal_eV": 2.52, "film's_bonds_changed": "none", "neighbours_Å": "O 2.00, O 2.04, Al 2.65", "guest's_Bader_charge_e": -0.19, "cell's_moment_μB": 0, "highest_filled_level": {"over_the_film's_valence_edge_eV": 1.32, "share_on_the_guest": 0.8}, "atoms_within_3.6_Å_of_the_guest_xyz": "O 0.17 -0.53 -1.92; O 0.11 0.37 2.01; Al 1.31 -1.74 -1.30; Al -2.53 -0.23 0.73; O -2.22 1.44 1.10; O -1.89 -1.35 2.06; Si -0.77 -0.61 3.03; O 2.20 1.81 1.49; Si 1.12 1.58 2.64; O 2.35 2.05 -1.07; Si -0.62 -0.24 -3.29; O 2.38 -2.42 0.04; O -3.24 -0.88 -0.77; O 0.36 -3.25 -1.16; O 0.11 -3.10 1.69; O -1.92 0.62 -2.90"}, "cell 2": {"from_its_crystal_eV": 2.03, "film's_bonds_changed": "none", "neighbours_Å": "O 2.02, O 2.11, Al 2.62", "guest's_Bader_charge_e": -0.32, "cell's_moment_μB": 0, "highest_filled_level": {"over_the_film's_valence_edge_eV": 1.43, "share_on_the_guest": 0.71}, "atoms_within_3.6_Å_of_the_guest_xyz": "O -1.49 -1.16 -0.73; O 1.32 1.15 1.19; Al -0.26 1.86 1.71; Al 1.10 -2.09 1.13; Al -2.61 0.07 -0.11; O 2.65 -1.05 0.63; O 0.32 -2.98 -0.18; Si 2.68 0.32 1.57; O -0.11 -2.12 2.31; O -1.60 0.98 2.53; O -0.69 3.16 0.51; Al -0.11 3.04 -1.22; O -2.78 1.79 -0.01; O 1.57 2.85 -0.94; Al -1.70 -2.92 -0.61; O 1.12 -2.10 -2.61"}}}, "+1": {"mean_from_its_crystal_eV": {"r²SCAN": 3.28, "r²SCAN+rVV10": 3.22, "PBEsol": 3.48}, "mean_from_the_free_atom_eV": {"r²SCAN": -2.39, "r²SCAN+rVV10": -2.89, "PBEsol": -2.93, "HSE06": -1.98, "DD-PBE0": -2.13}, "r²SCAN_lowest_sites": {"cell 1": {"from_its_crystal_eV": 3.41, "charge_correction_in_that_eV": 0.24, "film's_bonds_changed": "none", "neighbours_Å": "O 2.09, O 2.14, O 2.37, Al 2.48, O 2.53", "guest's_Bader_charge_e": 0.47, "cell's_moment_μB": 1.0, "guest's_Hirshfeld_moment_μB": 0.76, "highest_filled_level": {"over_the_film's_valence_edge_eV": 0.43, "share_on_the_guest": 0.6}, "lowest_empty_level": {"over_the_film's_valence_edge_eV": 2.28, "share_on_the_guest": 0.7}, "atoms_within_3.6_Å_of_the_guest_xyz": "O 1.08 -1.10 -1.42; O -1.48 0.76 1.35; O 0.88 -0.32 2.17; Al -2.04 -0.93 1.07; O -1.10 -0.11 -2.28; Si 0.20 -0.92 -2.82; O -0.16 3.03 -0.08; O -2.62 -1.61 -0.44; O -1.17 -1.97 2.27; Si 0.00 -1.25 3.21; O 3.03 1.49 -0.77; Al 2.07 -2.54 -1.17; Si 1.81 0.91 2.87; Al -2.87 -0.35 -2.01"}, "cell 2": {"from_its_crystal_eV": 3.15, "charge_correction_in_that_eV": 0.24, "film's_bonds_changed": "none", "neighbours_Å": "O 1.96, O 2.04, Al 2.87", "guest's_Bader_charge_e": 0.31, "cell's_moment_μB": 1.0, "guest's_Hirshfeld_moment_μB": 0.73, "highest_filled_level": {"over_the_film's_valence_edge_eV": -0.39, "share_on_the_guest": 0.59}, "lowest_empty_level": {"over_the_film's_valence_edge_eV": 1.06, "share_on_the_guest": 0.69}, "atoms_within_3.6_Å_of_the_guest_xyz": "O -1.53 -1.15 -0.40; O 1.17 0.98 1.36; Al -0.33 1.87 1.90; Al -2.78 0.05 0.06; Al 1.09 -2.28 1.36; O 2.54 -1.19 0.85; O 0.21 -3.03 0.04; O 1.43 2.65 -0.82; O -0.14 -1.97 2.46; Si 2.59 0.20 1.79; Al -0.23 3.02 -1.09; O -1.66 0.92 2.64; O -0.75 3.11 0.67; O 0.99 -2.10 -2.34; O -2.86 1.75 0.14; O 0.03 0.11 -3.45; Al -1.77 -2.99 -0.35; O 2.51 -0.15 -2.48"}}}, "+2": {"mean_from_its_crystal_eV": {"r²SCAN": 4.19, "r²SCAN+rVV10": 4.06, "PBEsol": 3.97}, "mean_from_the_free_atom_eV": {"r²SCAN": -1.47, "r²SCAN+rVV10": -2.05, "PBEsol": -2.44, "HSE06": -1.4, "DD-PBE0": -1.67}, "r²SCAN_lowest_sites": {"cell 1": {"from_its_crystal_eV": 4.25, "charge_correction_in_that_eV": 0.66, "film's_bonds_changed": {"broken": {"Al–O": 2}, "made": {"Al–O": 2, "Si–O": 1}}, "neighbours_Å": "O 1.97, O 2.03, O 2.13", "guest's_Bader_charge_e": 0.89, "cell's_moment_μB": 0, "highest_filled_level": {"over_the_film's_valence_edge_eV": -0.22, "share_on_the_guest": 0.66}, "lowest_empty_level": {"over_the_film's_valence_edge_eV": 1.42, "share_on_the_guest": 0.6}, "atoms_within_3.6_Å_of_the_guest_xyz": "O 1.70 -0.22 0.97; O -0.40 1.73 0.99; O 0.55 -1.93 -0.72; O 0.00 2.36 -1.56; O 0.23 -1.94 2.09; Al 1.82 -2.21 0.86; Al 0.49 3.00 0.00; O -3.15 -0.04 -0.35; Si -1.38 -2.16 1.92; Al -1.15 -2.82 -1.04; O -2.36 -0.83 2.05; Si -0.47 1.80 2.70; O -1.94 0.68 -2.67; Si -0.64 1.69 -2.87; Al 1.46 -0.60 3.01; O 2.21 2.56 0.34; O 0.25 0.58 3.34; Al 2.95 1.17 1.24; O 0.31 0.37 -3.38; O -1.76 -2.88 0.54; O -2.04 -1.79 -2.18; Al 1.45 -2.45 -2.18"}, "cell 2": {"from_its_crystal_eV": 4.14, "charge_correction_in_that_eV": 0.99, "film's_bonds_changed": "none", "neighbours_Å": "O 2.04, O 2.06, O 2.06, O 2.11", "guest's_Bader_charge_e": 0.85, "cell's_moment_μB": 0, "lowest_empty_level": {"over_the_film's_valence_edge_eV": 1.95, "share_on_the_guest": 0.56}, "atoms_within_3.6_Å_of_the_guest_xyz": "O 0.06 2.04 0.01; O -1.98 0.52 -0.22; O 1.96 -0.53 0.29; O 0.13 -2.10 -0.21; Si 1.67 -1.83 -0.73; Al -1.68 2.28 0.10; Al -2.78 -0.65 0.86; O 1.75 -1.22 -2.29; O 2.03 1.74 1.83; Al 1.62 2.81 0.36; Al 2.70 0.07 1.83; O 0.09 -1.31 3.01; O -2.31 -0.24 2.43; O -2.20 -0.68 -2.53; Si -1.02 -0.25 3.36; O -2.71 -2.29 0.21; Al -1.27 -3.32 0.23"}}}, "+3": {"mean_from_its_crystal_eV": {"r²SCAN": 6.85, "r²SCAN+rVV10": 6.66, "PBEsol": 6.46}, "mean_from_the_free_atom_eV": {"r²SCAN": 1.18, "r²SCAN+rVV10": 0.55, "PBEsol": 0.05, "HSE06": 1.14, "DD-PBE0": 0.82}, "r²SCAN_lowest_sites": {"cell 1": {"from_its_crystal_eV": 6.93, "charge_correction_in_that_eV": 1.85, "film's_bonds_changed": {"broken": {"Al–O": 2}, "made": {"Al–O": 1, "Si–O": 1}}, "neighbours_Å": "O 1.98, O 2.01, O 2.18, O 2.30, O 2.56", "guest's_Bader_charge_e": 1.26, "cell's_moment_μB": 1.0, "guest's_Hirshfeld_moment_μB": 0.63, "highest_filled_level": {"over_the_film's_valence_edge_eV": -1.53, "share_on_the_guest": 0.42}, "lowest_empty_level": {"over_the_film's_valence_edge_eV": -0.16, "share_on_the_guest": 0.6}, "atoms_within_3.6_Å_of_the_guest_xyz": "O 1.75 -0.19 0.90; O -0.41 1.69 1.01; O 0.53 -1.95 -0.81; O 0.00 1.82 -1.42; O 0.14 -1.78 1.83; Al 1.84 -2.23 0.78; Al 0.36 3.04 -0.08; O -3.16 -0.10 -0.42; Si -1.47 -2.17 1.83; O -2.41 -0.84 2.01; Si -0.48 1.76 2.73; Si -0.64 1.45 -2.89; O 2.14 2.58 0.23; Al -1.21 -2.96 -1.10; Al 1.51 -0.57 2.97; O 0.25 0.54 3.36; Al 2.97 1.25 1.18; O -1.97 0.50 -2.77; O -1.85 -2.88 0.47; O 0.29 0.18 -3.45"}, "cell 2": {"from_its_crystal_eV": 6.76, "charge_correction_in_that_eV": 1.91, "film's_bonds_changed": {"broken": {"Al–O": 1}, "made": {"Al–O": 1}}, "neighbours_Å": "O 2.04, O 2.04, O 2.06, O 2.11", "guest's_Bader_charge_e": 0.86, "cell's_moment_μB": 1.0, "highest_filled_level": {"over_the_film's_valence_edge_eV": -1.22, "share_on_the_guest": 0.65}, "atoms_within_3.6_Å_of_the_guest_xyz": "O 0.01 2.04 0.04; O 1.97 -0.48 0.23; O -1.99 0.48 -0.18; O 0.17 -2.09 -0.20; Si 1.71 -1.81 -0.76; Al -1.72 2.26 0.21; Al -2.75 -0.65 0.98; O -0.06 -1.20 2.94; O 1.77 -1.27 -2.33; Al 2.71 0.13 1.75; O 2.01 1.78 1.82; Al 1.56 2.84 0.39; O -2.08 -0.75 -2.49; O -2.39 -0.01 2.50; Al -1.14 -3.32 0.36; Al -2.77 0.87 -2.02; O -2.64 -2.35 0.46; Si -1.09 -0.12 3.41"}}}}, "doubts": ["Some of these results are doubtful; see the notes after them."], "notes_on_the_results": {"doubts": ["At charge +3 in cell 2, in r²SCAN, r²SCAN+rVV10 and PBEsol, a hole lies in the film, or in a new bond between its anions.", "At charge +3 in cell 2, in HSE06 and DD-PBE0, much of the spin lies in the film, away from the guest."]}, "run_times": ["the guest's starting places, by geometry alone, 2 runs: 6 to 7 s each on 4 vCPUs (AMD EPYC 9755).", "relaxations with a learned potential, and not DFT, 20 runs (113 atoms): 4 to 20 s each on one shared H100.", "relaxations at each charge, in r²SCAN at the searches' cutoff, in our DFT code, 2 runs (113 atoms): 120 to 178 s each on one H100.", "relaxations at each charge, in r²SCAN at the searches' cutoff, in our DFT code, 10 runs (113 atoms): 272 to 786 s each on 4 vCPUs (AMD EPYC 9755).", "relaxations of the film with the guest taken out, in r²SCAN at the searches' cutoff, in our DFT code, 4 runs (112 atoms): 209 to 560 s each on 4 vCPUs (AMD EPYC 9755).", "single points in r²SCAN, then r²SCAN+rVV10, then PBEsol, with the search for lower states, in our DFT code, 12 runs (112 to 113 atoms): 40 to 586 s each on 8 vCPUs (AMD EPYC, AMD EPYC 9755).", "single points in HSE06, then DD-PBE0, with the search for lower states, in our DFT code, 2 runs (112 atoms): 13 to 15 s each on one H200.", "single points in r²SCAN, with the search for lower states, in our DFT code (112 atoms): 56 s on 8 vCPUs (AMD EPYC 9755).", "single points in HSE06, then DD-PBE0, with the search for lower states, in our DFT code, 10 runs (113 atoms): 24 to 40 s each on one H100.", "the free atom in r²SCAN, in our DFT code (1 atoms): 597 s on 8 vCPUs (Intel Xeon).", "the free atom in r²SCAN+rVV10, in our DFT code (1 atoms): 1,055 s on 8 vCPUs (Intel Xeon).", "the free atom in PBEsol, in our DFT code (1 atoms): 42 s on 8 vCPUs (AMD EPYC).", "the free atom in HSE06, in our DFT code (1 atoms): 280 s on 8 vCPUs (Intel Xeon).", "the free atom in DD-PBE0, in our DFT code (1 atoms): 132 s on 8 vCPUs (AMD EPYC 9755).", "the guest's own crystal, relaxed in r²SCAN, in our DFT code (1 atoms): 18 s on 8 vCPUs (Intel Xeon).", "the guest's own crystal, relaxed in r²SCAN+rVV10, in our DFT code (1 atoms): 19 s on 8 vCPUs (Intel Xeon).", "the guest's own crystal, relaxed in PBEsol, in our DFT code (1 atoms): 13 s on 8 vCPUs (Intel Xeon)."]}